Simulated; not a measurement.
{"formula": "La2Ni5C3", "space_group": "P4/mbm", "property": "Seebeck coefficient against doping and temperature", "of": {"carriers": "electrons"}, "method": {"name": "Boltzmann equation at a constant relaxation time, on HSE06's bands with spin–orbit coupling, as our own script fitted them to its levels and r²SCAN's", "program": "The DFT code and BoltzTraP2 26.3.1", "known_error": "In our tests on five undoped semimetals at 300 K, it had the wrong sign in two, and missed the measured coefficients by 8 to 79 μV/K, while it gave another, Fe₂VAl, a false gap of about 1 eV. In later tests with the DFT code on ScAs and WSi₂, whose bands overlap by over 1 eV, it had the right signs, and missed their small coefficients by up to 7 μV/K. Our only test on a doped crystal whose bands overlap by over 0.1 eV in r²SCAN was Cu₃SbSe₄, which is really a semiconductor, and there it missed measured coefficients by up to 370 μV/K."}, "notes": ["BoltzTraP2 interpolated the bands from 630 k-points that symmetry leaves distinct, and misses further points near the edges by about 5 meV.", "Each mass is that of one parabolic band with as many electrons and the same conductivity or Seebeck coefficient. Those are of the electrons alone, and count the undoped crystal's own among them.", "The values without an axis are for grains of all orientations side by side.", "While one sign of carrier conducts, the coefficient depends on how the relaxation time changes with energy, and not on its length. The second set of values has scattering in proportion to the density of states, which in doped crystals missed measurements by more, nearly always falling short, and sometimes had the wrong sign. Among undoped semimetals it had the measured sign in CoSi, NbP, NbAs, TaAs and ScAs, but on r²SCAN's bands not in Fe₂VAl.", "Doping only moves the Fermi level in the static crystal's bands, which is crude at 10²¹ per cm³. Phonon drag and polarons are left out, and whether the crystal can be so doped or so heated isn't calculated."], "caution": "Some of these results are doubtful; see the notes after them.", "values": {"seebeck_coefficient_microvolt_per_K": null}, "structure": {"cell": {"a": 8.266, "c": 4.032}, "sites": [["La", "4g", 0.1627, 0.6627, 0], ["Ni", "2a", 0, 0, 0], ["Ni", "8j", 0.0749, 0.2127, 0.5], ["C", "2b", 0, 0, 0.5], ["C", "4h", 0.4419, 0.9419, 0.5]], "relaxed_in": "r²SCAN", "starting_structure": "a measured one from the Crystallography Open Database"}, "ground_state": {"method": "r²SCAN", "program": "dft", "energy_above_hull_meV_per_atom": 0, "magnetic_order": "none"}, "notes_on_the_results": {"notes": ["The fit to HSE06's levels misses by more than our check allows. So the figures are only a guide, and aren't counted as this crystal's values.", "The bands are r²SCAN's, corrected by a fit to HSE06's own levels at 60 k-points. Near the edges the fit misses a point that is left out of it by about 79 meV, on average.", "The bands have an overlap of 0.43 eV, against an overlap of 0.19 eV in r²SCAN with spin–orbit coupling. A narrow gap or an overlap can change much with the method, and these results with it. HSE06 was made self-consistent on a thin k-mesh, which can widen a narrow gap by about 0.05 eV. HSE06 places f bands only roughly, so these results would be unreliable if the narrow f bands of La lay near a band edge, which this calculation doesn't tell.", "Within 0.3 eV of their bottom, the conduction bands have minima at Z (one valley) and at a point near k = (0.33, 0.31, 0.5) (4 valleys, 0.17 eV higher). Here k is in the reciprocal axes of the conventional cell. Near the valence band's top the fit misses one of HSE06's own levels by 240 meV. Near the conduction band's bottom the fit misses one of HSE06's own levels by 46 meV, so a valley there may be only the fit's, and the electrons' masses and coefficients may be well off. Valleys with a barrier of under 15 meV between them count as one.", "If the real crystal has a gap, even HSE06 may leave it too narrow or closed, since the structure was relaxed without one, which can move the bonds that set it.", "The undoped crystal's own electrons and holes change the coefficient by 10 μV/K or more up to 10²¹ per cm³ at 300 K, up to 10²¹ at 600 K and up to 10²¹ at 900 K, and the second set's often at heavier doping and lower temperature too. Those values, of which some even have their sign reversed, hang on the overlap, and on giving electrons and holes the same relaxation time.", "The undoped values hang on the overlap, and the coefficient above all on the assumption that electrons and holes have the same relaxation time. At 300 K the two sets disagree even in its sign, so the bands alone don't settle it.", "The highest power factor is sought among the dopings of 10¹⁷ to 10²¹ per cm³ that give the coefficient the carriers' own sign, and leave the Fermi level within 0.5 eV of the overlap. At 300 and 600 K it is still rising at one of those limits. At 900 K there is no such doping. At 300 and 600 K its coefficient is under 100 μV/K in size, so the carriers' own conduction of heat would leave a poor thermoelectric."]}, "run_times": {"this_property": ["r²SCAN+SOC single point with band energies, 17 runs (20 atoms, 180 k-points): from 31 s (bands at 6 k-points) to 1.9 min (bands at 63 k-points) on 16 vCPUs (AMD EPYC), summing to 18 min.", "Gaussian-process model of a hybrid's correction to the bands, 5 runs: 2 to 5 s each on 4 vCPUs (AMD EPYC), summing to 19 s.", "HSE06+SOC single point with band energies, 8 runs (20 atoms, 12 k-points, light settings): from 73 s to 99 s (both of those: bands at 6 k-points) on 32 vCPUs, summing to 11 min.", "BoltzTraP2, band interpolation and Boltzmann transport (20 atoms, 15 bands, 630 irreducible k-points): 15 s on 4 vCPUs (AMD EPYC).", "BoltzTraP2, band interpolation and search for valleys (20 atoms, 15 bands, 630 irreducible k-points): 11 s on 4 vCPUs (AMD EPYC).", "Together these used 11 vCPU-hours."]}}